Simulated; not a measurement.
{"formula": "Ca3Au2Bi2", "space_group": "Cmmm", "property": "surface energy and work function", "of": {"face": "(0 1 0)", "terminations": ["Ca, with Au at 1.00 Å beneath it as cut", "Bi, with Ca at 1.89 Å beneath it as cut"]}, "method": {"name": "r²SCAN+rVV10 on a slab", "program": "dft", "known_error": "In our r²SCAN tests, work functions were 0.2 eV too low on average and up to 0.7 (37 faces of 16 crystals), and five elements' mean surface energies within 21% of measurement; compounds' are untested."}, "notes": ["The surface stress is rough: in our test on one face of a metal, it went from 0.8 to 1.9 N/m with the mesh and the thickness.", "The cut breaks 24.5 Ca–Bi (3.49 Å), 6.1 Au–Bi (2.96 Å) and 6.1 Ca–Ca (3.85 Å) bonds per nm², for the two new faces together.", "The slab's two sides differ, so its energy and stress are their means, and any pair of numbers is in the order of the terminations.", "The slab is bare and stoichiometric. A learned potential (PET-OMat) chose its cut and starting positions, from which r²SCAN+rVV10 relaxed it, with its middle held. A reconstruction may have been missed, and no other thickness was tried.", "The values leave out spin–orbit coupling."], "caution": "Some of these results are doubtful; see the notes after them.", "structure": {"cell": {"a": 4.47, "b": 22.611, "c": 3.651}, "sites": [["Ca", "2a", 0, 0, 0], ["Ca", "4i", 0, 0.1702, 0], ["Au", "4j", 0, 0.2856, 0.5], ["Bi", "4j", 0, 0.4166, 0.5]], "relaxed_in": "r²SCAN+rVV10", "starting_structure": "a calculated one from the Alexandria database", "slab": {"atoms": 7, "thickness_A": 11.3, "surface_cell": {"a": 3.65, "b": 4.47, "gamma": 90.0}}}, "values": {"mean_surface_energy_J_per_m2": 1.0, "work_function_eV": [2.91, 4.34], "mean_tensile_surface_stress_averaged_over_directions_N_per_m": -0.7, "outer_atoms_move_out_from_slab_middle_A": [{"Ca": -0.12}, {"Bi": -0.43}]}, "ground_state": {"method": "r²SCAN+rVV10", "program": "dft", "energy_above_hull_meV_per_atom": 31, "magnetic_order": "none"}, "notes_on_the_results": {"notes": ["The final run, on a finer mesh than the relaxation's, leaves forces of up to 0.11 eV/Å, so the moves are rough.", "Another cut of this face gives 0.83 J/m², as the mean of its two sides.", "Another cut of this face gives 0.78 J/m²."]}, "run_times": {"this_property": ["The learned potential PET-OMat, first guess at the structure, which DFT may not use (7 atoms): 6 s on 4 vCPUs (AMD EPYC).", "The learned potential PET-OMat, screening and relaxations of candidate slabs, 3 runs (at most 112 atoms): from 27 s (1 face) to 3.1 min (13 faces) on 16 vCPUs, summing to 4.3 min.", "r²SCAN+rVV10 relaxation in a fixed cell, 5 runs (cell with vacuum): from 10 s (7 atoms, 90 k-points, 4 steps) to 89 s (28 atoms, 28 k-points, 6 steps) on 16 vCPUs (Intel Xeon), summing to 4.1 min.", "r²SCAN+rVV10 single point, 9 runs: from 20 s (7 atoms, 1,305 k-points) to 1.7 min (14 atoms, 630 k-points) on 16 vCPUs (Intel Xeon), summing to 7.7 min.", "r²SCAN+rVV10 single point (7 atoms, 195 k-points, cell with vacuum): 55 s on 4 vCPUs (Intel Xeon).", "Together these used 4.4 vCPU-hours.", "These runs were for 5 cuts of its faces together."]}}